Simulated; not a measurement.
{"formula": "Y6NiSi2S14", "space_group": "P3", "property": "phonon spectrum", "method": {"name": "harmonic phonons by finite displacements in r²SCAN", "program": "The DFT code for the forces and phonopy 4.13 for the interpolation, with our own scripts for the force constants and sums", "known_error": "In our tests of r²SCAN on magnetic insulators, mostly with a U, the highest optical frequency at Γ, without any longitudinal shift, was typically 1% from the measured one and at worst 35% (17 crystals), and the entropy, which lacks the spins' part, up to 22% too low (4)."}, "notes": ["The force constants are from frozen waves at 4 distinct wavevectors, on a superlattice that is at least 11 Å across.", "The LO–TO splitting is from Born charges and ε∞ found by perturbation theory with PBEsol+U, on the crystal as relaxed in PBEsol+U, with a U of 6.2 eV on Ni, so the longitudinal modes and the highest frequency are less sure than the rest.", "The optical frequencies at Γ are without the shift of the longitudinal modes.", "The sums over the modes are given whether or not the crystal survives to each temperature, and leave out anharmonicity, thermal expansion and the spins' part.", "An instability between the calculated wavevectors could be missed, as could a weak one to a uniform strain.", "The Debye temperature is that of a Debye spectrum with the same mean frequency, and can lie far from the usual one, which rests on the sound waves.", "The dispersion's lines are in the reciprocal axes of the conventional cell, and run from Γ up to the wave that doubles the primitive cell. A point with * is interpolated, which is least sure for the lowest branches, and can make a real mode imaginary. At ζ = 0 the longitudinal modes have their shift for that direction.", "The remaining notes are on the crystal's structure and ground state.", "r²SCAN can choose the wrong magnetic order, or give one to a crystal that really has none."], "caution": "The crystal's structure or ground state is in some doubt; see the notes after the results.", "values": {"has_imaginary_modes": false, "highest_frequency_cm-1": 577, "optical_frequencies_at_gamma_cm-1": [61, 94, 94, 98, 98, 100, 105, 105, 107, 116, 132, 132, 138, 138, 141, 141, 154, 154, 155, 159, 161, 161, 168, 173, 173, 183, 183, 188, 196, 196, 200, 204, 204, 211, 213, 213, 224, 225, 233, 233, 241, 241, 250, 250, 250, 268, 277, 288, 288, 290, 290, 293, 300, 315, 319, 319, 324, 324, 402, 404, 506, 506, 526, 526, 559, 565], "highest_longitudinal_frequency_at_gamma_cm-1": 575, "frequencies_at_zone_boundary_cm-1": {"M": [54, 56, 60, 65, 86, 92, 94, 98, 104, 107, 110, 111, 116, 119, 123, 129, 131, 134, 146, 148, 152, 157, 159, 162, 166, 170, 174, 177, 184, 187, 189, 192, 200, 202, 202, 209, 211, 213, 217, 225, 228, 234, 236, 240, 242, 249, 249, 252, 270, 278, 285, 287, 290, 297, 300, 308, 316, 319, 325, 328, 340, 403, 404, 507, 519, 527, 529, 561, 563], "A": [67, 67, 79, 79, 89, 89, 92, 94, 94, 101, 103, 116, 122, 129, 129, 133, 133, 138, 138, 150, 150, 150, 158, 158, 162, 179, 179, 188, 188, 193, 193, 195, 199, 199, 200, 205, 215, 215, 217, 223, 226, 236, 236, 250, 250, 256, 256, 261, 277, 282, 283, 283, 286, 296, 296, 297, 306, 318, 318, 330, 330, 409, 410, 516, 516, 518, 518, 575, 577], "L": [67, 67, 79, 82, 84, 91, 93, 98, 104, 107, 110, 113, 114, 127, 128, 132, 133, 139, 141, 148, 153, 154, 155, 160, 168, 174, 176, 180, 185, 188, 194, 197, 199, 202, 204, 209, 212, 216, 219, 223, 225, 238, 240, 249, 250, 250, 252, 265, 272, 275, 282, 284, 287, 289, 291, 302, 307, 320, 321, 332, 333, 409, 410, 516, 517, 519, 519, 574, 576]}, "dispersion_cm-1": {"(ζ, 0, 0)": {"ζ = 0": [0, 0, 0, 61, 94, 94, 98, 99, 100, 105, 105, 107, 116, 132, 132, 138, 138, 141, 142, 154, 155, 159, 160, 161, 166, 168, 173, 176, 183, 184, 188, 196, 196, 200, 204, 207, 211, 213, 224, 225, 226, 233, 233, 241, 243, 250, 250, 251, 268, 277, 288, 288, 290, 293, 300, 308, 315, 319, 322, 324, 340, 402, 404, 506, 522, 526, 526, 559, 565], "ζ = 1/4*": [31, 33, 53, 64, 86, 91, 96, 96, 101, 105, 107, 110, 118, 128, 130, 133, 134, 140, 144, 149, 153, 157, 161, 161, 164, 169, 174, 177, 183, 185, 190, 195, 197, 199, 203, 205, 212, 214, 221, 224, 227, 233, 236, 241, 241, 249, 250, 251, 269, 277, 286, 287, 290, 296, 300, 309, 314, 319, 323, 326, 340, 403, 404, 507, 520, 526, 528, 560, 564], "ζ = 1/2": [54, 56, 60, 65, 86, 92, 94, 98, 104, 107, 110, 111, 116, 119, 123, 129, 131, 134, 146, 148, 152, 157, 159, 162, 166, 170, 174, 177, 184, 187, 189, 192, 200, 202, 202, 209, 211, 213, 217, 225, 228, 234, 236, 240, 242, 249, 249, 252, 270, 278, 285, 287, 290, 297, 300, 308, 316, 319, 325, 328, 340, 403, 404, 507, 519, 527, 529, 561, 563]}, "(ζ, ζ, 0)": {"ζ = 0": [0, 0, 0, 61, 94, 94, 98, 99, 100, 105, 105, 107, 116, 132, 132, 138, 138, 141, 142, 154, 155, 159, 160, 161, 166, 168, 173, 176, 183, 184, 188, 196, 196, 200, 204, 207, 211, 213, 224, 225, 226, 233, 233, 241, 243, 250, 250, 251, 268, 277, 288, 288, 290, 293, 300, 308, 315, 319, 322, 324, 340, 402, 404, 506, 522, 526, 526, 559, 565], "ζ = 1/3*": [56, 67, 70, 71, 72, 77, 98, 103, 104, 109, 110, 111, 117, 122, 123, 125, 130, 135, 139, 151, 153, 155, 160, 160, 164, 168, 175, 179, 182, 188, 193, 196, 196, 201, 201, 203, 212, 218, 221, 223, 226, 230, 239, 242, 242, 248, 249, 252, 269, 278, 286, 287, 289, 297, 300, 303, 321, 321, 325, 331, 336, 403, 404, 507, 522, 523, 530, 561, 563], "ζ = 1/2": [54, 56, 60, 65, 86, 92, 94, 98, 104, 107, 110, 111, 116, 119, 123, 129, 131, 134, 146, 148, 152, 157, 159, 162, 166, 170, 174, 177, 184, 187, 189, 192, 200, 202, 202, 209, 211, 213, 217, 225, 228, 234, 236, 240, 242, 249, 249, 252, 270, 278, 285, 287, 290, 297, 300, 308, 316, 319, 325, 328, 340, 403, 404, 507, 519, 527, 529, 561, 563]}, "(0, 0, ζ)": {"ζ = 0": [0, 0, 0, 65, 94, 94, 98, 98, 104, 105, 105, 109, 117, 132, 132, 138, 138, 141, 141, 154, 154, 156, 161, 161, 162, 173, 173, 183, 183, 187, 196, 196, 199, 204, 204, 210, 213, 213, 217, 225, 227, 233, 233, 241, 241, 250, 250, 254, 270, 279, 288, 288, 290, 290, 293, 313, 316, 319, 319, 324, 324, 402, 405, 506, 506, 526, 526, 565, 575], "ζ = 1/4*": [48, 48, 69, 80, 84, 84, 90, 91, 100, 105, 106, 112, 118, 127, 132, 135, 138, 143, 144, 153, 157, 158, 159, 160, 167, 174, 175, 182, 188, 190, 192, 193, 197, 199, 200, 208, 213, 215, 217, 221, 227, 237, 239, 241, 245, 246, 257, 258, 274, 281, 284, 285, 291, 293, 294, 304, 311, 317, 319, 326, 329, 405, 408, 510, 510, 523, 524, 570, 576], "ζ = 1/2": [67, 67, 79, 79, 89, 89, 92, 94, 94, 101, 103, 116, 122, 129, 129, 133, 133, 138, 138, 150, 150, 150, 158, 158, 162, 179, 179, 188, 188, 193, 193, 195, 199, 199, 200, 205, 215, 215, 217, 223, 226, 236, 236, 250, 250, 256, 256, 261, 277, 282, 283, 283, 286, 296, 296, 297, 306, 318, 318, 330, 330, 409, 410, 516, 516, 518, 518, 575, 577]}}, "density_of_states": {"bin_width_cm-1": 40, "percent_of_modes": [0, 5, 13, 15, 15, 14, 10, 11, 5, 0, 3, 0, 3, 3, 3]}, "mean_frequency_cm-1": 228, "mean_frequency_by_element_cm-1": {"Y": 137, "Ni": 144, "Si": 400, "S": 249}, "debye_temperature_of_the_mean_frequency_K": 438, "widest_gap_cm-1": 96, "branch_groups": [{"branches": 61, "range_cm-1": [0, 340], "kinetic_energy_percent": {"S": 62, "Y": 29}}, {"branches": 2, "range_cm-1": [402, 410], "kinetic_energy_percent": {"S": 99}}, {"branches": 4, "range_cm-1": [506, 530], "kinetic_energy_percent": {"Si": 60, "S": 39}}, {"branches": 2, "range_cm-1": [559, 577], "kinetic_energy_percent": {"Si": 62, "S": 37}}], "zero_point_energy_meV_per_atom": 42.5, "vibrational_free_energy_meV_per_atom": {"50 K": 42, "100 K": 40, "200 K": 25, "298 K": 1, "600 K": -113, "1000 K": -323}, "vibrational_entropy_J_per_K_mol_atoms": {"50 K": 2.1, "100 K": 7.9, "200 K": 19.2, "298 K": 27.6, "600 K": 43.9, "1000 K": 56.4}, "isochoric_heat_capacity_J_per_K_mol_atoms": {"50 K": 4.8, "100 K": 12.5, "200 K": 19.6, "298 K": 22.2, "600 K": 24.2, "1000 K": 24.7}, "isochoric_specific_heat_at_298_K_J_per_g_K": 0.464, "mean_on_site_force_constant_N_per_m": {"Y": 119, "Ni": 80, "Si": 316, "S": 137}, "rms_displacement_along_one_axis_at_298_K_Å": {"Y": 0.088, "Ni": 0.095, "Si": 0.079, "S": 0.088}, "rms_displacement_along_one_axis_at_0_K_Å": {"Y": 0.041, "Ni": 0.047, "Si": 0.047, "S": 0.051}, "rms_displacement_by_axis_at_298_K_Å": {"Y": {"c": 0.095, "perpendicular to c": 0.084}, "Ni": {"c": 0.109, "perpendicular to c": 0.087}, "Si": {"c": 0.072, "perpendicular to c": 0.083}, "S": {"c": 0.09, "perpendicular to c": 0.087}}}, "structure": {"cell": {"a": 9.803, "c": 5.69}, "sites": [["Y", "3d", 0.1309, 0.3555, 0], ["Y", "3d", 0.3572, 0.2266, 0.4992], ["Ni", "1a", 0, 0, 0.2883], ["Si", "1b", "1/3", "2/3", 0.41], ["Si", "1c", "2/3", "1/3", 0.9167], ["S", "1b", "1/3", "2/3", 0.7787], ["S", "1c", "2/3", "1/3", 0.285], ["S", "3d", 0.0898, 0.2456, 0.5212], ["S", "3d", 0.1052, 0.5818, 0.2625], ["S", "3d", 0.2426, 0.1508, 0.0491], ["S", "3d", 0.5222, 0.1053, 0.769]], "relaxed_in": "r²SCAN", "starting_structure": "a guess, made by putting other elements into another crystal's structure, and relaxing or resizing it with learned potentials"}, "ground_state": {"method": "r²SCAN", "program": "dft", "energy_above_hull_meV_per_atom": 0, "magnetic_order": "ferromagnetic", "kind_of_order_is_decided_in_this_method": false}, "notes_on_the_results": {"notes": ["The zone's boundary is listed only where a wave doubles the cell. The softest mode there has 58% of its kinetic energy on Y and 34% on S, and moves the atoms mostly perpendicular to c.", "The forces are those of its calculated ferromagnetic order at 0 K.", "The remaining notes are on the crystal's structure and ground state.", "The magnetic order is undecided, since the lowest states are too close to rank with confidence.", "The gap depends on the order: in r²SCAN and on the same k-points, another state, with opposed spins and no net moment, has a gap that is 0.06 eV wider.", "Without a U, the gap in r²SCAN of a compound with moments on an open d shell can be several times too narrow."]}, "run_times": {"this_property": ["r²SCAN single point, 208 runs (spin-polarised): from 17 s (23 atoms, 48 k-points) to 2.7 min (46 atoms, 24 k-points) on 16 vCPUs, summing to 4.0 h.", "PBEsol+U single point (23 atoms, 24 k-points, spin-polarised): 40 s on 4 vCPUs (Intel Xeon).", "PBEsol+U single point (23 atoms, 112 k-points, spin-polarised): 12 s on 16 vCPUs (AMD EPYC).", "PBEsol+U relaxation (23 atoms, 24 k-points, spin-polarised, 7 steps): 9 s on 16 vCPUs (AMD EPYC).", "PBEsol+U single point with band energies, 3 runs (23 atoms, 112 k-points, spin-polarised): from 30 s (bands at 7 k-points) to 76 s (bands at 31 k-points) on 16 vCPUs (Intel Xeon), summing to 2.7 min.", "PBEsol+U DFPT permittivity and Born charges with their ground state (23 atoms, 36 k-points, further k-points of its own for the field's response, spin-polarised): 2.1 min on 16 vCPUs (Intel Xeon).", "phonopy, phonon spectrum and thermal properties from given force constants (23 atoms): 8 s on 4 vCPUs (AMD EPYC).", "phonopy, phonon density of states from given force constants (23 atoms): 5 s on 4 vCPUs (AMD EPYC).", "phonopy, phonon dispersion from given force constants (23 atoms): 2 s on 4 vCPUs (AMD EPYC).", "Together these used 66 vCPU-hours."]}}